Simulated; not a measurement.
{"formula": "V6Mn5Ge", "space_group": "Immm", "property": "plasma frequency and Fermi velocity", "method": {"name": "r²SCAN", "program": "The DFT code and BoltzTraP2 26.3.1", "known_error": "In our tests on 28 metals, its plasma frequencies missed the measured ones by 13% in the median and were mostly too high, most of all in the magnets Fe and FeSn, at 1.7 and 2.6 times the measured."}, "notes": ["BoltzTraP2 interpolated the bands from 1455 irreducible k-points. The sums over the Fermi surface are at 300 K, without spin–orbit coupling. The plasma frequency is Drude's, unscreened. All electrons are taken to have one mean free path λ, which isn't calculated. Correlations that make electrons heavier are left out.", "These are the figures of the magnetic order that is given, and can change much with that order.", "The remaining notes are on the crystal's structure and ground state.", "r²SCAN can give a metal moments that are too large, or that the real one lacks, and can choose the wrong order.", "r²SCAN's large moments on V made several metals' volumes over 5% too large in our tests."], "structure": {"cell": {"a": 4.243, "b": 6.039, "c": 12.777}, "sites": [["V", "4g", 0, 0.2429, 0], ["V", "8l", 0, 0.2526, 0.3317], ["Mn", "2b", 0, 0.5, 0.5], ["Mn", "4i", 0, 0, 0.1675], ["Mn", "4j", 0.5, 0, 0.3346], ["Ge", "2c", 0.5, 0.5, 0]], "relaxed_in": "r²SCAN", "starting_structure": "a calculated one from the Alexandria database"}, "values": {"plasma_frequency_eV": 3.53, "rms_fermi_velocity_1e5_m_per_s": 3.06, "resistivity_times_mean_free_path_1e-16_ohm_m2": 14.4, "lowest_plasma_frequency_eV": 2.89, "highest_plasma_frequency_eV": 3.99, "resistivity_times_mean_free_path_along_best_axis_1e-16_ohm_m2": 11.8, "resistivity_times_mean_free_path_along_worst_axis_1e-16_ohm_m2": 20.6, "spin_polarisation_of_current_percent": -53}, "ground_state": {"method": "r²SCAN", "program": "dft", "energy_above_hull_meV_per_atom": 39, "magnetic_order": "ferrimagnetic"}, "notes_on_the_results": {"notes": ["The plasma frequency is 3.99 eV along b, 3.61 along a and 2.89 along c, with a root mean square of 3.53.", "The resistivity times λ is 11.8 × 10⁻¹⁶ Ω m² along b, 13.3 along a and 20.6 along c, with a harmonic mean of 14.4.", "The mean plasma frequency is 1.71 eV for the majority spin and 3.08 eV for the minority spin, which add in squares. In these sums the two spins have 0.44 and 0.25 states per eV and atom, with root-mean-square velocities of 1.86 and 4.46 × 10⁵ m/s. With one relaxation time, the current's spin polarisation is 53%, in favour of the minority spin."]}, "run_times": {"this_property": ["r²SCAN single point with band energies, 10 runs (12 atoms, 540 k-points, spin-polarised): from 25 s (bands at 320 k-points) to 56 s (bands at 485 k-points) on 16 vCPUs, summing to 7.2 min.", "BoltzTraP2, band interpolation and Boltzmann transport, 4 runs (12 atoms, 14 bands): from 5 s (93 irreducible k-points) to 16 s (1,455 irreducible k-points) on 4 vCPUs (AMD EPYC), summing to 34 s.", "Together these used 1.9 vCPU-hours."]}}